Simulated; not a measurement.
{"formula": "LiSi2B", "space_group": "P4_2/nmc", "property": "electric field gradients and quadrupole couplings", "method": {"name": "r²SCAN", "program": "dft", "known_error": "In our tests on 74 crystals, 83 quadrupole couplings of various elements lay typically 10% from the measured ones, and within 25% four times in five, though small ones can be far off."}, "notes": ["The gradients are for atoms at rest. Vzz is the tensor's principal value of largest size. A coupling is the size of eQVzz/h, for the isotope's tabulated quadrupole moment Q (Stone, IAEA, INDC(NDS)-0833, 2021). A site's number counts its element's sites in the structure's order.", "The remaining notes are on the crystal's structure and ground state.", "The gap in r²SCAN is typically 20 to 30% too narrow, by our tests."], "caution": "Some of these results are doubtful; see the notes after them.", "values": {"sites": {"Li": {"Vzz_1e21_V_per_m2": -0.077, "asymmetry": 0.88, "isotope": "7Li", "quadrupole_coupling_size_MHz": 0.074, "highest_NQR_line_MHz": 0.042}, "Si1": {"Vzz_1e21_V_per_m2": -2.12, "asymmetry": 0.77}, "Si2": {"Vzz_1e21_V_per_m2": 2.13, "asymmetry": 0.91}, "B": {"Vzz_1e21_V_per_m2": 0.3, "asymmetry": 0.21, "Vzz_axis": "at 63° to its shortest bond (to Si)", "isotope": "11B", "quadrupole_coupling_size_MHz": 0.296, "highest_NQR_line_MHz": 0.149}}}, "structure": {"origin_choice": 2, "cell": {"a": 6.821, "c": 8.825}, "sites": [["Li", "8g", 0.25, 0.5037, 0.077], ["Si", "8g", 0.25, 0.0692, 0.3639], ["Si", "8g", 0.25, 0.5668, 0.6203], ["B", "8f", 0.5083, 0.4917, 0.25]], "relaxed_in": "r²SCAN", "starting_structure": "a calculated one from the Materials Project"}, "ground_state": {"method": "r²SCAN", "program": "dft", "energy_above_hull_meV_per_atom": 5, "magnetic_order": "none"}, "notes_on_the_results": {"notes": ["By Löwdin's projections, B's p orbital along the axis of Vzz holds 0.98 electrons, and the two across it 1.01 each on average. These counts move charge from anions to cations, so they compare only between sites with like neighbours, and to about 0.03 electron. In our tests an imbalance of under 0.2 electron followed the gradient poorly.", "Where the asymmetry is near 1, Vzz's sign and axis say little."]}, "run_times": {"this_property": ["r²SCAN single point with electric field gradients (32 atoms, 96 k-points): 9 s on 4 vCPUs (AMD EPYC).", "r²SCAN single point (32 atoms, 96 k-points): 14 s on 4 vCPUs (AMD EPYC).", "Together these used 92 vCPU-seconds."]}}